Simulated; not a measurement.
{"material": "amorphous SiO₂/largely crystalline HfO₂ with an oxide layer of Tb, at 10.9×10¹⁴ cations/cm²", "family": "thinner and thicker dipole layers between amorphous silica and largely crystalline hafnia", "design": {"dopant": "Tb", "codopant": null, "share": 50, "cations": 12}, "added_cations_1e14_per_cm2": {"Tb": 10.88}, "method": "Learned potentials made this structure. NEP89 quenched the two films, and PET-MAD relaxed them, and then, with every mass set to 25 u, melted the middle of the stack at 5000 K, held it at 3200 K for 4.5 ps, cooled it to 1400 K in 9 ps and then to 100 K, and relaxed it. r²SCAN in our DFT code at 500 eV (PAW, Γ point, dipole correction) then relaxed it for up to 12 steps, towards 0.12 eV/Å. Atoms tagged 0 stayed where the potentials put them, and those tagged 2 moved as one body. The undoped stacks' and crystalline oxides' values were calculated beforehand in our DFT code, with the same PAW files. A threshold shift is the vacuum step of a blank, which is the same stack with a layer of HfO₂, less this stack's. The learned potential is poor for open 4f shells, so it melted Y in place of Tb, and only the DFT relaxation tells the two apart. There Tb is trivalent, with its 4f electrons held in the core, so their levels are left out of the gap. The blank's layer has as many cations as this one. What HSE06 adds to the blank is taken from a blank with eight. No cell was tested for whether bonds still join the silica to the hafnia.", "check_against_measurements": "At this dose the method failed its check. With La, Al and Y, mean shifts from the blank were 0.37 V off, where predicting no shift gives 0.29, though the three came out in the measured order. From the stack with no layer, which wasn't the check's zero, they were 0.20 V off. The measured values were interpolated or scaled from other doses, and the other elements and quantities are unchecked at this one. No measured shift was compared for Tb.", "limits": "There is no silicon channel, gate metal or fixed charge, and the layer was put at the interface by hand. The potentials have no explicit long-range electrostatics. PET-MAD's energies favour large dipoles more than r²SCAN's do, so it probably exaggerates differences between layers. The slab's free faces can set its gap. The melt's height is fixed by an assumed volume for each oxide, which the added thickness mostly repeats.", "note": "This is one small glass. Its step scatters from glass to glass by 0.6 to 1.2 V, depending on the layer, so only the mean of many is a prediction. A state's shares are as our DFT code divides it among the atoms, and another division would give other shares.", "caution": "Some of these results are doubtful; see the notes after them.", "zero_of_the_shifts": "The blank only adds HfO₂ to HfO₂, which should shift nothing, yet its vacuum step lies 0.41 ± 0.05 V from that of the stack with no layer, for an unknown cause. So the zero of these shifts is unsure by about that much, and those from the blank were mostly more negative than the measured ones.", "threshold_shift_of_all_cells_V": {"mean": -0.633, "standard_error": 0.089, "cells": 128, "mean_from_the_stack_with_no_layer": -0.223}, "r2SCAN": {"vacuum_step_hafnia_less_silica_eV": -0.731, "slab_gap_eV": 4.025, "highest_filled_state_shares": {"Si": 0.0, "O": 0.96, "Hf": 0.04, "Tb": 0.0}, "lowest_empty_state_shares": {"Si": 0.01, "O": 0.54, "Hf": 0.31, "Tb": 0.14}, "threshold_shift_V": -1.414, "largest_force_left_eV_per_angstrom": 0.147, "dopants": {"Tb": {"effective_coordination_number": 5.44, "oxygen_bond_angstrom": 2.278, "share_of_its_oxygens_on_Si": 0.37, "share_of_its_oxygens_on_Hf": 0.47}}, "Si_O_Si_bridges": 41, "oxygens_on_one_Si": 14, "O_O_bonds": 0}, "structure_from_the_learned_potentials": {"cell_angstrom": [10.5, 10.5, 30.0], "elements": "Si O O Si O O Si O O O O O O O O O O O Si Si O Si O O O O Si Si O O Si O O Si Si O Si O Si Si O O O O Si Si O O O O O O O Si Si O O O Si Si Si O O Si O O O Si O O O Si O Hf Hf O Hf O O O Hf O O Hf O O O O O O Hf Hf Hf O O O O Hf O Hf Hf O O Hf Hf O O Hf O Hf Hf O Hf O Hf O Hf O O O O O Hf O O Hf O O O Hf O O O O O O O O O O O Hf O Hf Tb O O O O O O O O Tb O O O O Tb Tb O Tb O Tb Tb Tb O O Tb O Tb Tb Tb O", "tags": "110110010111001001101111011001000100010100000111100100100011011010001010111222122112212221121211222211121221122221121111221122121121211221221112111111111111111111111111111111", "positions_angstrom": [[2.38, 3.007, 14.971], [3.394, 6.599, 9.701], [6.627, 9.704, 5.209], [9.264, 2.713, 11.661], [7.003, 9.112, 10.366], [6.718, 4.893, 7.403], [4.509, 2.993, 8.116], [5.87, 2.966, 8.999], [7.6, 8.615, 7.501], [8.986, 1.102, 11.413], [5.86, 5.229, 11.774], [6.399, 7.017, 9.205], [5.556, 5.339, 5.066], [1.045, 4.351, 5.727], [4.168, 9.828, 9.734], [8.348, 3.036, 8.066], [1.243, 9.675, 5.34], [7.743, 3.332, 11.926], [1.907, 6.416, 10.53], [0.204, 8.68, 6.117], [3.124, 0.58, 11.837], [4.478, 0.037, 11.229], [9.938, 3.26, 10.316], [1.056, 7.59, 9.887], [4.457, 6.346, 7.186], [5.639, 1.099, 11.266], [7.486, 4.904, 11.449], [7.862, 9.688, 6.286], [9.864, 2.401, 6.03], [2.2, 6.641, 12.063], [4.021, 10.445, 8.226], [7.293, 3.114, 5.618], [2.915, 6.08, 5.093], [0.934, 3.451, 9.704], [3.371, 5.82, 8.248], [4.822, 3.277, 6.537], [7.117, 3.914, 8.647], [9.047, 7.789, 9.414], [1.555, 5.878, 5.982], [5.706, 5.572, 13.408], [3.652, 4.265, 8.666], [3.831, 10.454, 5.105], [1.917, 5.953, 7.564], [3.85, 1.557, 8.315], [6.113, 4.17, 6.064], [1.993, 1.663, 12.096], [7.65, 4.811, 9.864], [9.34, 9.238, 12.475], [4.906, 9.269, 12.206], [1.891, 1.73, 5.958], [5.171, 9.845, 7.244], [1.825, 2.492, 10.693], [8.015, 0.734, 6.775], [0.844, 2.901, 6.463], [10.109, 10.359, 11.627], [9.223, 9.119, 5.608], [2.683, 10.059, 7.39], [0.941, 3.118, 8.076], [10.452, 8.549, 9.253], [7.493, 8.186, 9.085], [2.395, 0.167, 5.904], [8.42, 5.848, 12.337], [0.025, 9.92, 10.136], [8.362, 2.306, 6.596], [0.734, 0.688, 12.413], [4.749, 7.971, 5.187], [0.517, 7.113, 5.725], [4.431, 6.442, 5.571], [7.135, 9.376, 14.084], [0.293, 8.938, 7.724], [1.349, 4.976, 10.063], [5.069, 9.499, 5.645], [9.857, 1.441, 18.286], [3.088, 0.817, 19.818], [9.956, 5.494, 20.119], [3.52, 9.098, 23.114], [4.637, 7.35, 23.403], [6.002, 0.347, 24.876], [9.725, 0.286, 21.098], [3.518, 5.603, 23.115], [4.635, 0.348, 23.401], [2.946, 8.32, 15.152], [6.919, 1.855, 16.927], [7.301, 9.092, 24.504], [3.52, 2.101, 23.113], [9.991, 7.632, 20.854], [8.77, 5.596, 23.115], [6.046, 2.093, 22.917], [8.445, 0.342, 24.926], [6.563, 4.526, 14.294], [9.91, 8.139, 16.94], [2.052, 9.097, 24.508], [1.324, 8.033, 19.76], [3.196, 3.85, 24.927], [7.941, 5.469, 19.769], [1.53, 1.92, 19.953], [8.445, 3.841, 24.925], [4.635, 3.851, 23.401], [8.45, 7.344, 24.932], [7.297, 2.092, 24.502], [10.03, 2.109, 20.235], [8.088, 7.888, 16.098], [9.948, 3.862, 21.289], [2.049, 2.099, 24.503], [5.36, 9.014, 20.7], [0.753, 3.849, 24.877], [8.772, 9.092, 23.114], [0.735, 0.652, 17.206], [6.951, 10.443, 20.608], [9.889, 7.344, 23.407], [9.885, 3.844, 23.402], [0.8, 9.087, 22.924], [7.3, 5.593, 24.504], [9.946, 10.08, 16.101], [8.547, 9.184, 20.451], [3.201, 7.351, 24.934], [3.24, 5.536, 19.37], [9.208, 3.85, 15.968], [5.293, 3.886, 21.164], [4.575, 0.432, 21.277], [6.048, 9.09, 22.92], [6.008, 7.344, 24.877], [6.134, 1.946, 20.742], [2.696, 9.388, 20.243], [6.003, 3.847, 24.875], [2.049, 5.599, 24.507], [7.056, 7.769, 20.658], [0.796, 2.092, 22.919], [1.532, 6.006, 20.339], [8.295, 3.347, 14.294], [6.047, 5.594, 22.919], [4.659, 7.176, 21.295], [0.798, 5.593, 22.921], [10.434, 6.613, 18.242], [8.569, 8.789, 18.516], [3.196, 0.35, 24.926], [8.769, 2.092, 23.111], [6.699, 5.016, 17.158], [0.758, 7.344, 24.882], [0.754, 0.349, 24.877], [5.112, 7.227, 16.427], [6.234, 5.75, 20.842], [0.108, 6.93, 15.392], [9.886, 0.343, 23.402], [4.782, 5.04, 16.274], [3.913, 2.948, 15.556], [2.855, 4.65, 17.717], [9.914, 3.124, 13.069], [5.199, 5.837, 19.129], [1.4, 2.138, 15.968], [5.278, 10.112, 16.084], [5.296, 8.863, 18.756], [1.863, 4.562, 15.062], [6.77, 7.195, 17.902], [2.876, 0.45, 17.793], [7.858, 2.494, 19.973], [2.797, 7.255, 18.559], [7.773, 1.497, 14.197], [7.189, 0.018, 12.241], [0.532, 4.831, 16.857], [0.887, 9.189, 18.103], [4.802, 1.516, 16.973], [6.295, 7.09, 13.34], [5.06, 8.567, 14.489], [3.64, 8.78, 17.266], [8.005, 3.484, 17.914], [4.246, 5.743, 14.069], [2.34, 2.539, 13.404], [8.469, 7.616, 13.804], [10.133, 4.018, 18.733], [5.289, 7.515, 10.845], [7.65, 0.044, 15.875], [2.056, 6.615, 14.197], [4.78, 1.895, 19.192]]}, "structure_after_r2SCAN": {"cell_angstrom": [10.5, 10.5, 30.0], "elements": "Si O O Si O O Si O O O O O O O O O O O Si Si O Si O O O O Si Si O O Si O O Si Si O Si O Si Si O O O O Si Si O O O O O O O Si Si O O O Si Si Si O O Si O O O Si O O O Si O Hf Hf O Hf O O O Hf O O Hf O O O O O O Hf Hf Hf O O O O Hf O Hf Hf O O Hf Hf O O Hf O Hf Hf O Hf O Hf O Hf O O O O O Hf O O Hf O O O Hf O O O O O O O O O O O Hf O Hf Tb O O O O O O O O Tb O O O O Tb Tb O Tb O Tb Tb Tb O O Tb O Tb Tb Tb O", "tags": "110110010111001001101111011001000100010100000111100100100011011010001010111222122112212221121211222211121221122221121111221122121121211221221112111111111111111111111111111111", "positions_angstrom": [[2.104, 2.972, 14.859], [3.36, 6.595, 9.682], [6.627, 9.704, 5.209], [9.149, 2.635, 11.539], [6.926, 9.148, 10.317], [6.718, 4.893, 7.403], [4.509, 2.993, 8.116], [5.874, 2.963, 8.992], [7.6, 8.615, 7.501], [8.902, 1.029, 11.263], [5.705, 5.118, 11.651], [6.367, 7.016, 9.188], [5.556, 5.339, 5.066], [1.045, 4.351, 5.727], [4.093, 9.791, 9.708], [8.348, 3.036, 8.066], [1.243, 9.675, 5.34], [7.586, 3.171, 11.744], [1.87, 6.383, 10.475], [0.204, 8.68, 6.117], [2.919, 0.44, 11.814], [4.314, 0.009, 11.208], [9.864, 3.25, 10.246], [0.975, 7.477, 9.781], [4.457, 6.346, 7.186], [5.411, 1.129, 11.253], [7.328, 4.776, 11.414], [7.862, 9.688, 6.286], [9.864, 2.401, 6.03], [2.169, 6.71, 11.978], [4.021, 10.445, 8.226], [7.293, 3.114, 5.618], [2.915, 6.08, 5.093], [0.88, 3.409, 9.694], [3.371, 5.82, 8.248], [4.822, 3.277, 6.537], [7.117, 3.914, 8.647], [8.991, 7.795, 9.418], [1.555, 5.878, 5.982], [5.49, 5.474, 13.288], [3.652, 4.265, 8.666], [3.831, 10.454, 5.105], [1.917, 5.953, 7.564], [3.85, 1.557, 8.315], [6.113, 4.17, 6.064], [1.822, 1.564, 12.046], [7.632, 4.834, 9.849], [9.203, 9.164, 12.383], [4.794, 9.256, 12.149], [1.891, 1.73, 5.958], [5.171, 9.845, 7.244], [1.712, 2.367, 10.628], [8.015, 0.734, 6.775], [0.844, 2.901, 6.463], [9.992, 10.287, 11.578], [9.223, 9.119, 5.608], [2.683, 10.059, 7.39], [0.941, 3.118, 8.076], [10.41, 8.513, 9.23], [7.442, 8.197, 9.079], [2.395, 0.167, 5.904], [8.255, 5.588, 12.438], [0.041, 9.859, 10.128], [8.362, 2.306, 6.596], [0.562, 0.623, 12.426], [4.749, 7.971, 5.187], [0.517, 7.113, 5.725], [4.431, 6.442, 5.571], [6.972, 9.333, 13.956], [0.293, 8.938, 7.724], [1.355, 4.904, 10.095], [5.069, 9.499, 5.645], [9.229, 1.341, 17.887], [2.669, 0.564, 19.442], [9.611, 5.28, 19.982], [2.989, 8.862, 22.756], [4.106, 7.114, 23.045], [5.471, 0.111, 24.518], [9.232, 0.078, 20.793], [2.987, 5.367, 22.757], [4.104, 0.113, 23.042], [2.696, 8.284, 14.965], [6.525, 1.898, 16.674], [6.77, 8.856, 24.146], [2.989, 1.865, 22.755], [9.534, 7.372, 20.642], [8.239, 5.36, 22.757], [5.515, 1.857, 22.559], [7.914, 0.107, 24.568], [6.313, 4.392, 14.144], [9.619, 8.075, 16.741], [1.521, 8.861, 24.15], [0.982, 7.735, 19.446], [2.665, 3.615, 24.569], [7.596, 5.238, 19.539], [0.903, 1.372, 19.297], [7.914, 3.605, 24.567], [4.103, 3.616, 23.043], [7.918, 7.109, 24.574], [6.766, 1.856, 24.144], [9.469, 1.867, 19.871], [7.801, 7.815, 15.924], [9.486, 3.568, 20.986], [1.518, 1.863, 24.145], [4.834, 8.79, 20.384], [0.222, 3.613, 24.519], [8.24, 8.856, 22.756], [0.39, 0.621, 17.094], [6.476, 10.238, 20.352], [9.358, 7.108, 23.048], [9.354, 3.608, 23.044], [0.269, 8.852, 22.566], [6.769, 5.357, 24.146], [9.71, 9.984, 15.918], [8.09, 8.948, 20.251], [2.67, 7.115, 24.576], [2.969, 5.223, 19.304], [8.998, 3.825, 15.796], [4.611, 3.764, 20.764], [4.084, 0.215, 20.957], [5.517, 8.855, 22.562], [5.477, 7.109, 24.519], [5.675, 1.676, 20.43], [2.499, 9.089, 19.808], [5.472, 3.611, 24.517], [1.518, 5.364, 24.149], [6.572, 7.533, 20.312], [0.265, 1.857, 22.561], [1.184, 5.764, 20.118], [8.112, 3.349, 14.125], [5.516, 5.358, 22.561], [4.155, 6.898, 20.909], [0.266, 5.357, 22.563], [10.128, 6.533, 18.08], [8.258, 8.69, 18.329], [2.664, 0.114, 24.568], [8.238, 1.856, 22.753], [6.518, 5.042, 16.857], [0.227, 7.108, 24.524], [0.223, 0.113, 24.518], [4.799, 7.134, 16.238], [5.844, 5.531, 20.5], [-0.188, 6.921, 15.18], [9.354, 0.107, 23.044], [4.516, 4.953, 16.2], [3.643, 2.916, 15.375], [2.534, 4.291, 17.701], [9.759, 3.061, 12.951], [4.873, 5.622, 18.746], [1.105, 2.11, 15.851], [5.104, 10.016, 15.9], [4.982, 8.749, 18.466], [1.628, 4.533, 14.965], [6.492, 7.132, 17.689], [2.556, 0.259, 17.458], [7.379, 2.317, 19.704], [2.425, 6.91, 18.278], [7.625, 1.476, 14.063], [7.044, 0.077, 12.192], [0.319, 4.728, 16.777], [0.587, 9.069, 17.918], [4.45, 1.384, 16.694], [6.102, 6.996, 13.166], [4.872, 8.481, 14.371], [3.251, 8.576, 17.096], [7.694, 3.446, 17.661], [4.037, 5.675, 13.939], [2.125, 2.509, 13.301], [8.308, 7.552, 13.713], [9.824, 3.854, 18.544], [5.22, 7.493, 10.844], [7.429, 0.052, 15.774], [1.814, 6.58, 14.067], [4.338, 1.669, 18.914]]}, "notes_on_the_results": {"known_limit": "Where our DFT code holds a lanthanide's 4f shell in the core, it uses pslibrary's PAW files with an added f projector. That projector was set by agreement with VASP, so a repeat in VASP isn't wholly independent. "}, "run_times": ["melt and quench of 2 cells with the learned potential PET-MAD, 64 runs (174 atoms): 2,714 to 5,619 s each on 4 vCPUs (AMD EPYC, Intel Xeon).", "r²SCAN relaxation in our DFT code, 128 runs (174 atoms): 144 to 793 s each on 16 vCPUs (AMD EPYC, Intel Xeon).", "HSE06 single point in our DFT code, 4 runs (174 atoms): 538 to 1,112 s each on 16 vCPUs (AMD EPYC, Intel Xeon)."]}